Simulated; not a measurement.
{"material": "amorphous B₆₆Ba₁₇Si₁₇ oxide", "nominal_atomic_percent": {"B": 26.4, "Ba": 6.8, "O": 60.0, "Si": 6.8}, "how_its_cells_were_made": "The learned potential PET-MAD-S 1.6 cooled 6 melts of about 99 atoms (starting temperature 2900 to 3700 K) at 78 to 100 K/ps, with its pressure corrected to DFT's, to 45% of their starting temperature, and then to 300 K in a few ps. VASP, in r²SCAN+rVV10 without spin, then relaxed each glass's atoms and volume at 0 K. Springs kept the hot anions from pairing. So fast a quench leaves more disorder than a real glass has, and the composition may really crystallise or unmix.", "caution": "Some of these results are doubtful; see the notes after them.", "cell": "Number 6 of 6. One cell's values scatter about the glass's.", "atoms_in_the_cell": {"B": 26, "Ba": 6, "O": 59, "Si": 7}, "structure": {"method": "A learned potential's quench, last relaxed in r²SCAN+rVV10 by our DFT code.", "cubic_cell_side_angstrom": 10.898, "positions_angstrom": {"B": [[9.55, 7.92, 5.88], [0.86, 8.05, 1.37], [5.17, 7.01, 5.03], [7.21, 3.62, 10.67], [1.49, 0.17, 2.87], [0.76, 8.02, 7.01], [2.75, 8.2, 0.08], [9.62, 7.25, 2.29], [6.63, 10.79, 2.23], [9.08, 5.46, 3.95], [2.28, 2.85, 6.47], [6.7, 1.59, 9.31], [5.32, 0.93, 8.15], [10.04, 9.41, 8.56], [2.79, 3.87, 9.44], [2.05, 10.88, 9.2], [10.78, 2.96, 7.0], [10.2, 2.63, 0.0], [8.79, 0.87, 1.15], [9.93, 9.45, 1.34], [2.25, 10.1, 6.79], [5.82, 10.81, 4.69], [3.89, 0.77, 6.05], [4.06, 4.06, 2.77], [5.87, 6.91, 2.67], [8.63, 5.58, 6.35]], "Ba": [[2.15, 7.73, 4.18], [4.07, 1.49, 0.61], [5.41, 3.92, 6.25], [3.82, 7.08, 8.3], [10.82, 6.08, 9.8], [0.71, 3.68, 2.68]], "O": [[2.44, 4.22, 6.66], [10.87, 8.41, 8.17], [2.01, 8.76, 6.8], [8.03, 1.1, 9.19], [9.18, 6.79, 6.61], [9.67, 2.26, 7.36], [6.07, 9.76, 5.53], [8.93, 4.52, 2.92], [7.97, 4.21, 9.69], [6.81, 5.96, 2.89], [9.71, 10.78, 1.12], [2.23, 0.04, 10.42], [1.9, 1.31, 2.51], [9.22, 8.64, 2.16], [1.0, 2.3, 6.51], [10.87, 8.23, 5.79], [9.01, 9.06, 9.41], [10.14, 10.71, 8.17], [6.49, 2.51, 10.42], [6.15, 2.03, 7.95], [2.85, 10.67, 5.74], [10.49, 1.88, 9.77], [8.89, 6.44, 1.25], [7.09, 4.26, 0.98], [4.87, 0.83, 4.95], [2.38, 5.06, 9.46], [3.38, 2.15, 6.17], [5.65, 0.51, 9.43], [4.8, 4.17, 3.76], [7.86, 4.95, 7.26], [10.82, 3.78, 0.28], [6.6, 0.04, 3.56], [6.43, 7.19, 5.61], [7.91, 6.73, 9.23], [4.47, 0.34, 7.32], [8.56, 8.83, 5.61], [3.22, 2.69, 9.39], [9.2, 2.15, 0.88], [8.76, 4.94, 5.16], [0.21, 7.07, 2.07], [6.93, 8.67, 7.73], [1.9, 10.86, 7.93], [2.25, 8.08, 1.39], [5.72, 7.38, 1.4], [5.68, 5.31, 8.62], [1.09, 9.93, 3.23], [6.59, 8.76, 10.32], [3.27, 3.9, 1.79], [4.13, 6.59, 5.71], [5.64, 10.04, 1.58], [0.98, 5.34, 4.76], [2.05, 7.77, 9.96], [4.05, 8.71, 10.8], [5.04, 7.35, 3.66], [1.21, 6.59, 7.17], [7.48, 0.62, 1.47], [9.37, 6.75, 3.66], [10.8, 4.34, 7.09], [0.15, 8.97, 0.67]], "Si": [[7.92, 5.3, 1.87], [9.51, 1.25, 8.63], [5.51, 8.75, 0.59], [1.12, 5.2, 6.33], [7.03, 8.62, 6.1], [7.25, 5.33, 8.73], [7.6, 8.32, 9.16]]}}, "density": {"method": "The volume that VASP's r²SCAN+rVV10 gave after the learned potential's quench.", "known_error": "It was 4% from the measured density (root mean square) in 45 oxide glasses and dense films.", "g_per_cm3": 2.88}, "thermal_conductivity": {"method": "Calculated by the harmonic theory of Allen and Feldman, in r²SCAN+rVV10 without spin, by our plane-wave PAW DFT code. That relaxed the cell's atoms again at its volume, to 0.003 eV/Å, and found its force constants by perturbation theory, at 500 eV and Γ. They were interpolated to 4×4×4 wavevectors, with the long-ranged forces of the Born charges. A mode's diffusivity sums its couplings to the others by the heat flux, and we gave that sum's delta function a Gaussian's standard deviation of 1.8 meV, which is four spacings of the lower half of the modes. The modes have Bose–Einstein statistics, and the structure is frozen at every temperature. Anharmonicity, the long free paths of sound waves, any electrons' heat and a film's interfaces are left out.", "known_error": "It usually reads low, and it failed its check on films. For about 55 bulk oxide glasses at room temperature, it gave a median 0.8 of the measured value, and 0.65 to 1.1 for eight in ten. About a quarter of those were measured as diffusivities, which we multiplied by our own heat capacities. For 19 oxide and nitride films the median was 0.8 too, but that range was 0.5 to 1.6, and it predicted the changes between one laboratory's films no better than assuming none. In–Zn and In–Ga–Zn oxides read 0.45 to 0.75, and no oxide of Hf or Zr could be checked. Other temperatures are nearly unchecked, and the cold values can be much lower still, as Si₃N₄'s was at 100 K.", "at_300_k_w_per_m_k": 0.579, "along_x_y_and_z_at_300_k_w_per_m_k": [0.628, 0.57, 0.541], "by_temperature_w_per_m_k": {"100 K": 0.316, "150 K": 0.409, "200 K": 0.479, "250 K": 0.534, "300 K": 0.579, "400 K": 0.647, "500 K": 0.694, "600 K": 0.728}}, "dielectric_response": {"method": "Perturbation theory in r²SCAN+rVV10 by our DFT code, on a shifted 2×2×2 mesh, with the ions' part from the harmonic modes at Γ. One soft mode can dominate that part in a cell.", "known_error": "These weren't themselves checked against measurements. In 356 oxide cells both constants were a median 2% above those of a method in VASP, whose static constant erred by about 25% against measured oxides. That one was 1.6 to 1.8 times too high for five of nine films with much La or Zr, and only 0.4 to 0.6 of the four highest measured constants, those of Nb₂O₅, SrTa₂O₆, LaLuO₃ and a bismuth borate.", "electronic_dielectric_constant": 2.44, "static_dielectric_constant": 6.29, "mean_born_charges_e": {"B": 2.17, "Ba": 2.64, "O": -1.61, "Si": 3.26}}, "notes_on_the_results": {"caution": ["In this cell, as last relaxed in r²SCAN+rVV10 by our DFT code, boron has only two neighbours within 2 Å at 4 of 26 sites. The learned potential's fast quench often leaves such atoms, which a real glass needn't have. In r²SCAN+rVV10, cells with them typically have a harmonic mode at 1,800 to 2,100 cm⁻¹, which cells without them lack."]}, "run_times": ["r²SCAN+rVV10 relaxation, perturbation theory with a field and Allen–Feldman sums in our DFT code (98 atoms): 365 s on 16 vCPUs (AMD EPYC)."]}